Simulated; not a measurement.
{"formula": "MnAsO4", "space_group": "Pnma", "property": "band gap", "method": {"name": "HSE06, without phonons or spin–orbit coupling", "program": "dft", "known_error": "In our tests on 44 magnetic insulators of 3d metals, HSE06 missed the measured gap, mostly an edge of absorption, by 0.7 eV on average, and was usually too wide."}, "notes": ["HSE06's band edges were sought on its k-mesh, at points where the ground state's bands lie at or near their edges, and where its own levels pointed to a narrower gap. So a place that symmetry doesn't fix is usually taken from those bands, and is only rough.", "Excitations within a partly filled d shell can absorb light far below this gap.", "Coordinates of k are in the reciprocal axes of the conventional cell.", "The remaining notes are on the crystal's structure and ground state.", "r²SCAN+U can choose the wrong magnetic order, or give one to a crystal that really has none."], "caution": "The crystal's structure or ground state is in some doubt; see the notes after the results.", "values": {"band_gap_eV": 2.93, "gap_type": "indirect", "valence_top_at": "near k = (0, 0, 0.33)", "conduction_bottom_at": "Γ", "least_direct_gap_eV": 2.97, "least_direct_gap_at": "Γ", "sizes_of_the_largest_moments_within_atomic_spheres_μB": {"Mn": 3.29}}, "structure": {"cell": {"a": 10.073, "b": 6.033, "c": 4.958}, "sites": [["Mn", "4c", 0.2197, 0.25, 0.0719], ["As", "4c", 0.4043, 0.25, 0.5899], ["O", "4c", 0.0683, 0.25, 0.8505], ["O", "4c", 0.3823, 0.25, 0.2538], ["O", "8d", 0.1727, 0.5369, 0.2505]], "relaxed_in": "r²SCAN+U (U = 1.7 eV on Mn)", "starting_structure": "a calculated one from the Alexandria database"}, "ground_state": {"method": "r²SCAN+U", "program": "dft", "energy_above_hull_meV_per_atom": 36, "band_gap_eV": 1.49, "magnetic_order": "antiferromagnetic"}, "notes_on_the_results": {"notes": ["The remaining notes are on the crystal's structure and ground state.", "The crystal lies 36 meV per atom above another structure of this formula, a measured one (COD 4344916) in space group P2_1/c.", "In rougher runs, whose k-points may differ, another magnetic order lies only 2.0 meV per Mn above the one that is given, and has a gap in r²SCAN+U that is about 0.6 eV narrower."]}, "run_times": {"this_property": ["HSE06 single point with band energies (24 atoms, 30 k-points, bands at 6 k-points, spin-polarised): 74 s on 16 vCPUs (AMD EPYC)."]}}